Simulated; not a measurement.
{"formula": "RbGaPH", "space_group": "P3m1", "property": "spin–orbit splittings at the band edges", "method": {"name": "r²SCAN with spin–orbit coupling", "program": "dft", "known_error": "In our tests on 11 semiconductors with no atom heavier than tellurium, r²SCAN's split-off energies were typically 5% under the measured ones (in Carrier and Wei, arXiv:cond-mat/0403409), while its gaps are usually too narrow, and its spin splittings have had only one test against measurement (Sakano et al., arXiv:1205.3005)."}, "notes": ["The bands, and so the gap, were made self-consistent with spin–orbit coupling, with no atom moved.", "Coordinates of k are in the reciprocal axes of the conventional cell.", "The remaining notes are on the crystal's structure and ground state.", "The gap in r²SCAN is typically 20 to 30% too narrow, by our tests."], "values": {"r²SCAN_gap_without_the_coupling_eV": 2.09, "r²SCAN_gap_with_the_coupling_eV": 2.08, "valence_top_at": "near k = (0.01, 0, 0.5)", "conduction_bottom_at": "A", "valence_split_off_energy_eV": 0.072, "valence_spin_splitting_meV": 7, "valence_spin_splitting_coefficient_α_eV_Å": 0.24, "conduction_spin_splitting_meV": 0, "conduction_spin_splitting_coefficient_α_eV_Å": "under 0.05"}, "structure": {"cell": {"a": 3.96, "c": 6.282}, "sites": [["Rb", "1a", 0, 0, 0], ["Ga", "1b", "1/3", "2/3", 0.4766], ["P", "1c", "2/3", "1/3", 0.5947], ["H", "1b", "1/3", "2/3", 0.2175]], "relaxed_in": "r²SCAN", "starting_structure": "a calculated one, made by putting other elements into a structure from the Materials Project or the Crystallography Open Database and relaxing it with the learned potential PET-OMat"}, "ground_state": {"method": "r²SCAN", "program": "dft", "energy_above_hull_meV_per_atom": 0, "magnetic_order": "none"}, "notes_on_the_results": {"notes": ["Without the coupling, the valence edge at A has three levels within 38 meV. With it, the second pair of levels there lies 16 meV lower than the first, and the third 85 meV lower. That fits one threefold level which the crystal field has split, with a split-off energy of 72 meV, though the levels' orbitals weren't examined.", "Without the coupling, the conduction edge isn't a threefold level that lies clear of the other bands, so it gets no split-off energy.", "Spins at the valence edge: the band's two branches lie 6.6 meV apart. The edge lies 0.025 Å⁻¹ from A, where time reversal makes them meet, and 4.2 meV higher than the band there. Near A they part by 2αk, with a linear coefficient α of 0.24 eV Å across [0 0 1] and next to nothing along it. The spins circle round the point at right angles to k, in Rashba's pattern. Their component along any one axis makes up at most 50% of their squared length, with each direction of k weighted by its splitting squared. Rashba's pattern makes up 100% of the spins' squared length, with the same weights.", "Spins at the conduction edge: the band's two branches lie within 1 meV of each other. Near A they have no splitting that is linear in k, or one with a coefficient under 0.05 eV Å. The fit gives about 0.019, which is too small to be resolved here."]}, "run_times": {"this_property": ["r²SCAN+SOC single point with band energies (4 atoms, 144 k-points, with a search for the band edges over many further k-points): 6 s on 16 vCPUs (Intel Xeon)."]}}